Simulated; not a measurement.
{"formula": "Ca2BiSbO6", "space_group": "R3", "property": "effective masses", "method": {"name": "r²SCAN without spin–orbit coupling or phonons, as the bare bands' conductivity masses, averaged over each edge's carriers at 300 K", "program": "The DFT code and BoltzTraP2 26.3.1", "known_error": "Without spin–orbit coupling, masses in compounds of Tl, Pb, Bi, Po or At can be far off, and in our tests on two lead chalcogenides were about four times the measured ones or more."}, "notes": ["A carrier's mass is the harmonic mean over directions.", "The distance to the next band is the least at one k-point, among the states within 0.1 eV of the edge.", "Spin–orbit coupling on its heavy atoms can change the masses markedly.", "Coordinates of k are in the reciprocal axes of the conventional cell.", "The remaining notes are on the crystal's structure and ground state.", "With spin–orbit coupling a gap in r²SCAN is usually too narrow, so it needn't be nearer the real one than the gap without."], "values": {"electron_mass_mₑ": 0.7, "electron_masses_by_direction_mₑ": {"in the ab plane": 0.8, "along c": 0.56}, "electron_density_of_states_mass_mₑ": 1.5, "effective_density_of_conduction_states_at_300_K_per_cm3": 4.5e+19, "conduction_bottom_at": "zone-boundary point k = (0.5, 0, 0.5)", "distance_to_the_next_conduction_band_eV": 1.52, "hole_mass_mₑ": 2.2, "hole_masses_by_direction_mₑ": {"in the ab plane": 2.8, "along c": 1.5}, "hole_density_of_states_mass_mₑ": 6.9, "effective_density_of_valence_states_at_300_K_per_cm3": 4.5e+20, "valence_top_at": "zone-boundary point k = (0, 0.5, 1)", "distance_to_the_next_valence_band_eV": 1.13}, "structure": {"cell": {"a": 5.733, "c": 14.983}, "sites": [["Ca", "3a", 0, 0, 0], ["Ca", "3a", 0, 0, 0.4904], ["Bi", "3a", 0, 0, 0.2196], ["Sb", "3a", 0, 0, 0.7064], ["O", "9b", 0.0155, 0.3912, 0.4386], ["O", "9b", 0.0721, 0.6899, 0.2853]], "relaxed_in": "r²SCAN", "starting_structure": "a calculated one from the Alexandria database"}, "ground_state": {"method": "r²SCAN", "program": "dft", "energy_above_hull_meV_per_atom": 43, "magnetic_order": "none"}, "notes_on_the_results": {"notes": ["The remaining notes are on the crystal's structure and ground state.", "Without spin–orbit coupling, a wide gap in r²SCAN of an oxide of Bi is typically within about 10% of the measured edge of absorption."]}, "run_times": {"this_property": ["r²SCAN single point with band energies, 2 runs (10 atoms, 4×4×4 k-mesh): 9 s (bands at 1 k-point) and 13 s (bands at 60 k-points) on 4 vCPUs (AMD EPYC).", "r²SCAN single point with band energies, 4 runs (10 atoms, 4×4×4 k-mesh): from 9 s (bands at 266 k-points) to 22 s (bands at 320 k-points) on 16 vCPUs (AMD EPYC), summing to 57 s.", "BoltzTraP2, band interpolation and Boltzmann transport (10 atoms, 2 bands, 573 irreducible k-points): 5 s on 4 vCPUs (AMD EPYC).", "Together these used 17 vCPU-minutes."]}}